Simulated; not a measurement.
{"material": "amorphous In₆₅Sn₁₅Zn₁₄Si₆ oxide", "family": "amorphous oxide semiconductors", "design": {"base": "In", "second": "Sn", "second_percent": 15, "third": "Zn", "third_percent": 14, "fourth": "Si", "fourth_percent": 6}, "nominal_atomic_percent": {"In": 25.64, "O": 60.55, "Si": 2.37, "Sn": 5.92, "Zn": 5.52}, "method": "The learned potential PET-MAD-S 1.6 cooled 6 melts of about 101 atoms (starting temperature 3000 to 3700 K) at 66 to 240 K/ps, with its pressure corrected to DFT's, to 45% of their starting temperature, and then to 300 K in a few ps. r²SCAN+rVV10 then relaxed each glass's atoms and volume at 0 K. Springs kept the hot anions from pairing. So fast a quench leaves more disorder than a real glass has, and the composition may really crystallise or unmix. VASP then calculated the cells in r²SCAN+rVV10 at one k-point, without spin. A cell counts as relaxed if no force is over 0.15 eV/Å. A learned potential proposes how the ions follow a strain or a field, and directions in which it slides are pinned. That can leave one cell's modulus a fifth too high. The moduli are Voigt's averages, an upper bound. Neighbours are counted within 1.32 times the cation's usual distance to its three nearest anions, and their means are over the cations. The mean bond length averages each kind of bond's median. The formation energy is from the elements' crystals and molecules, whose runs had their own cutoff and k-meshes, with no correction. The electrons' responses are plain r²SCAN's. ε∞ is from our DFT code, by perturbation theory on a 3×3×3 mesh, with the cells as VASP had relaxed them. The ions' part of κ is VASP's, with Born charges from a finite field at one k-point. The spectrum is VASP's, of independent electrons on a 3×3×3 mesh, with the empty bands raised by HSE06's shift. Tauc's line is fitted where α is 30,000 to 200,000 per cm, and no gap is given where it ends well below the cells' lowest transitions. The index is at 633 nm, from our DFT code's ε∞, with that spectrum's dispersion.", "check_against_measurements": {"summary": "Against measurements on dense films and bulk glasses of oxides and oxynitrides, this method's mean error, and its root-mean-square error in a change, were: density 1% low and 5% (45 cases); Young's modulus 18% low and 21% (29 cases); index 1% high and 3% (34 cases); dielectric constant κ 3% low and 37% (76 cases); Tauc gap 13% low and 23% (31 cases, and 1 with no value). Over amorphous materials of all sorts, they were 1% high and 2% for 50 bond lengths, and 1% high and 13% for 53 coordination numbers. No formation energy or thermal conductivity was compared. Those cases had ε∞ from VASP's finite field at one k-point, so the index and κ with our DFT code's ε∞ haven't been compared with measurements.", "properties": {"density": {"bar": "met", "least_change_taken_as_resolved": "12%"}, "Young's modulus": {"bar": "missed, with an error in a change of 21% (23% among films), against a bar of 11% and 64% for predicting no change", "least_change_taken_as_resolved": "26%"}, "refractive index": {"bar": "missed, with an error in a change of 4.1% among films, against a bar of 3.5% and 19% for predicting no change", "least_change_taken_as_resolved": "7%"}, "dielectric constant κ": {"bar": "missed, with an error in a change of 37% (45% among films), against a bar of 15% and 90% for predicting no change", "least_change_taken_as_resolved": "57%"}, "mean bond length": {"bar": "missed, with an error in a change of 2.7% among films, against a bar of 2% and 22% for predicting no change", "least_change_taken_as_resolved": "4%"}, "mean coordination number": {"bar": "missed, with an error in a change of 13% (15% among films), against a bar of 10% and 69% for predicting no change", "least_change_taken_as_resolved": "17%"}}}, "density_g_per_cm3": {"mean": 6.437, "standard_error": 0.042, "cells": 6}, "youngs_modulus_gpa": {"mean": 107.111, "standard_error": 4.0, "cells": 6}, "refractive_index": {"mean": 2.122, "standard_error": 0.006, "cells": 4}, "static_dielectric_constant": {"mean": 15.061, "standard_error": 0.201, "cells": 4}, "tauc_gap_ev": {"mean": 2.199, "standard_error": 0.024, "cells": 4}, "mean_coordination": {"mean": 5.433, "standard_error": 0.034, "cells": 6}, "mean_bond_length_angstrom": {"mean": 2.104, "standard_error": 0.002, "cells": 6}, "formation_energy_ev_per_atom": {"mean": -1.831, "standard_error": 0.009, "cells": 6}, "reuss_lower_bound_on_youngs_modulus_gpa": 96.747, "neighbours": {"In": {"O": {"number": 5.705, "median_distance_angstrom": 2.16}}, "O": {"In": {"number": 2.418, "median_distance_angstrom": 2.16}, "Si": {"number": 0.155, "median_distance_angstrom": 1.646}, "Sn": {"number": 0.56, "median_distance_angstrom": 2.065}, "Zn": {"number": 0.41, "median_distance_angstrom": 2.0}}, "Si": {"O": {"number": 4.071, "median_distance_angstrom": 1.646}}, "Sn": {"O": {"number": 5.722, "median_distance_angstrom": 2.065}}, "Zn": {"O": {"number": 4.441, "median_distance_angstrom": 2.0}}}, "spectrum": {"note": "Near and below the gap it includes the defect states that so fast a quench leaves.", "photon_energy_ev": [1.2, 1.7, 2.2, 2.7, 3.2, 3.7, 4.2, 4.7, 5.2], "epsilon_2": [0.0, 0.0, 0.038, 0.154, 0.405, 0.801, 1.141, 1.414, 1.55]}, "notes_on_the_results": {"remarks": ["2 of the 6 melts showed Bragg peaks at first, and ended amorphous only when cooled again, faster.", "HSE06's highest filled and lowest empty levels at Γ, which may be a defect's, lie 2.20, 2.01, 2.14, 2.31 eV apart in the cells. It puts the six levels on each side of the gap 1.13 eV further apart, on average, than r²SCAN does.", "Tauc's line is fitted to the cells' mean r²SCAN spectrum of independent electrons, raised by that much, where α is 30,000 to 200,000 cm⁻¹. α first reaches 10,000 cm⁻¹ at 2.85 eV and 100,000 cm⁻¹ at 4.15 eV.", "The cells' own indices are 2.121, 2.109, 2.138, 2.119, and those cells' mean density is 6.429 g/cm³."]}, "run_times": ["r²SCAN response to a field in our DFT code, 4 runs (101 to 102 atoms): 28 to 46 s each on one H100."]}